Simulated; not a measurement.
{"formula": "LaYMg2Au4", "space_group": "R-3m", "property": "orbital make-up of the electronic states", "method": {"name": "r²SCAN, with Löwdin's projections of the states", "program": "our DFT code", "known_error": "In our tests on 61 crystals, our DFT code and VASP agreed within 0.05 eV on a centre and 1 point on a share nine times in ten, but another choice of orbitals often changes a share by 10 to 60% of itself, and typically moves a centre by 0.1 eV, or by 0.3 for an early metal's d and 0.7 for a metal's p."}, "notes": ["Our DFT code projects the states on free atoms' orbitals, made orthogonal by Löwdin's method, and our own script averages over energy, so counts and shares are approximate.", "A shell's centre is the mean energy of the middle 80% of its filled states, over all its element's atoms, and its marks are the means around their 10% and 90% points. Its count includes its share of the bonds, so a formally empty shell has one too.", "Energies are from the Fermi level, and states are counted down to −12 eV, or −17 for La 5d and Y 4d. A shell may have gaps between its marks, so its centre is a mean and needn't be a level. Weight in a distant band can pull a mark far out, and the centre too.", "Densities of states are of both spins, and are converged to about 5%, except beside narrow peaks and in dips. Those at the Fermi level are averaged over about 0.1 eV, so beside a steep edge they take in its tail.", "The d shells of La and Y are wide enough to take in part of the neighbours' states, so their weight in the filled states and at the Fermi level can be too high.", "The f shell of La is empty in the free atom, so its count is mixed in from other states, and its weight in the filled states and at the Fermi level depends much on the projection.", "These states are calculated without spin–orbit coupling, which would split Au 5d."], "caution": "Some of these results are doubtful; see the notes after them.", "structure": {"cell": {"a": 4.726, "c": 27.38}, "sites": [["La", "3a", 0, 0, 0], ["Y", "3b", 0, 0, 0.5], ["Mg", "6c", 0, 0, 0.2435], ["Au", "6c", 0, 0, 0.1168], ["Au", "6c", 0, 0, 0.3931]], "relaxed_in": "r²SCAN", "starting_structure": "a calculated one from the Alexandria database"}, "values": {"filled_shells": {"La 5d": {"electrons_per_atom": 2.5, "centre_eV": -2.38, "lower_mark_eV": -5.8, "upper_mark_eV": -0.2}, "La 4f": {"electrons_per_atom": 0.2, "centre_eV": -2.35, "lower_mark_eV": -5.4, "upper_mark_eV": -0.2}, "Y 4d": {"electrons_per_atom": 2.4, "centre_eV": -2.76, "lower_mark_eV": -6.0, "upper_mark_eV": -0.3}, "Au 5d": {"electrons_per_atom": 9.7, "centre_eV": -4.96, "lower_mark_eV": -5.8, "upper_mark_eV": -4.0}}, "states_at_the_fermi_level_per_eV_per_atom": 0.6, "mean_states_per_eV_per_atom_in_ranges_from_the_fermi_level": {"−1.5 to 0 eV": 0.39, "−0.3 to 0 eV": 0.56, "0 to 0.3 eV": 0.63, "0 to 1.5 eV": 0.48}, "shares_at_the_fermi_level_percent": {"La 5d": 25, "Y 4d": 23, "Au 5d": 5, "La 4f": 3, "the rest": 44}, "states_at_the_fermi_level_per_eV_per_atom_of_its_element": {"La 5d": 1.21, "La 4f": 0.12, "Y 4d": 1.09, "Au 5d": 0.063}}, "ground_state": {"method": "r²SCAN", "program": "our DFT code", "energy_above_hull_meV_per_atom": 15, "magnetic_order": "none"}, "notes_on_the_results": {"notes": ["Within 1.5 eV of the Fermi level the density of states, per eV and atom and averaged over about 0.1 eV, is highest (0.65) at +0.15 eV. Within 1.5 eV of the Fermi level it is lowest (0.23) at the lower end of that range.", "The rest of the states lies in shells that aren't named, such as most elements' outer s, or in no orbital, as between the atoms. At the Fermi level it is so large that the named shells are a poor description. Most metals' empty p shells aren't projected on, so their neighbours' counts and shares take in part of that weight."]}, "run_times": {"this_property": ["Our DFT code, r²SCAN single point with density of states (8 atoms, 9×9×9 k-mesh, 16×16×16 k-mesh for the density of states): 25 s on 16 vCPUs (AMD EPYC)."]}}